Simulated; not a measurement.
{"formula": "Mg2HgCdS4", "space_group": "I-42m", "property": "phonon spectrum", "method": {"name": "harmonic phonons by finite displacements in r²SCAN", "program": "The DFT code for the forces and phonopy 4.13 for the interpolation, with our own scripts for the force constants and sums", "known_error": "In our tests of r²SCAN on insulators without moments, the highest optical frequency at Γ, without any longitudinal shift, was typically 1.3% from the measured one (91 crystals) and the entropy at 298 K 1.2% (62), with nine in ten within about 6 and 4%, but one soft polar mode was 30% too low."}, "notes": ["The force constants are from frozen waves at 4 distinct wavevectors, on a superlattice that is at least 11 Å across.", "The LO–TO splitting is from Born charges and ε∞ found by perturbation theory with r²SCAN.", "The optical frequencies at Γ are without the shift of the longitudinal modes.", "The sums over the modes are given whether or not the crystal survives to each temperature, and leave out anharmonicity and thermal expansion.", "An instability between the calculated wavevectors could be missed, as could a weak one to a uniform strain.", "The Debye temperature is that of a Debye spectrum with the same mean frequency, and can lie far from the usual one, which rests on the sound waves.", "The dispersion's lines are in the reciprocal axes of the conventional cell, and run from Γ up to the wave that doubles the primitive cell. A point with * is interpolated, which is least sure for the lowest branches, and can make a real mode imaginary. At ζ = 0 the longitudinal modes have their shift for that direction.", "Wavevectors q are in the reciprocal axes of the conventional cell.", "The values leave out spin–orbit coupling.", "The remaining notes are on the crystal's structure and ground state.", "The gap in r²SCAN is typically 20 to 30% too narrow, by our tests."], "values": {"has_imaginary_modes": false, "highest_frequency_cm-1": 385, "optical_frequencies_at_gamma_cm-1": [46, 59, 59, 88, 88, 143, 181, 218, 218, 240, 240, 268, 273, 284, 288, 319, 323, 323, 332, 343, 343], "highest_longitudinal_frequency_at_gamma_cm-1": 385, "frequencies_at_zone_boundary_cm-1": {"q = (1/2, 1/2, 0)": [32, 34, 36, 57, 67, 78, 84, 85, 171, 174, 204, 211, 229, 234, 270, 279, 288, 289, 324, 335, 337, 340, 342, 343], "q = (0, 0, 1)": [33, 33, 36, 65, 65, 89, 90, 90, 125, 175, 218, 218, 240, 240, 259, 286, 286, 287, 325, 329, 329, 342, 342, 384], "q = (1/2, 0, 1/2)": [38, 42, 45, 56, 69, 72, 129, 131, 159, 164, 192, 195, 245, 256, 264, 267, 284, 284, 318, 318, 338, 338, 363, 364]}, "dispersion_cm-1": {"(ζ, 0, 0)": {"ζ = 0": [0, 0, 0, 46, 59, 63, 88, 89, 143, 181, 218, 220, 240, 268, 269, 273, 284, 287, 319, 323, 323, 332, 343, 385], "ζ = 1/4*": [27, 33, 43, 47, 69, 70, 99, 99, 141, 183, 202, 212, 243, 264, 270, 272, 284, 287, 315, 317, 328, 341, 344, 381], "ζ = 1/2*": [36, 41, 43, 59, 68, 69, 125, 135, 156, 168, 192, 194, 249, 253, 258, 272, 285, 285, 314, 324, 337, 340, 354, 368], "ζ = 3/4*": [37, 38, 41, 66, 66, 69, 110, 125, 129, 177, 207, 211, 241, 242, 258, 274, 283, 286, 319, 332, 342, 346, 347, 367], "ζ = 1": [33, 33, 36, 65, 65, 89, 90, 90, 125, 175, 218, 218, 240, 240, 259, 286, 286, 287, 325, 329, 329, 342, 342, 384]}, "(ζ, ζ, 0)": {"ζ = 0": [0, 0, 0, 46, 59, 63, 88, 89, 143, 181, 218, 220, 240, 268, 269, 273, 284, 287, 319, 323, 323, 332, 343, 385], "ζ = 1/8*": [18, 27, 38, 47, 61, 70, 86, 99, 141, 182, 207, 218, 239, 265, 271, 275, 284, 286, 317, 319, 325, 339, 343, 382], "ζ = 1/4*": [30, 37, 46, 58, 63, 74, 84, 132, 136, 183, 187, 214, 238, 254, 273, 280, 282, 285, 318, 319, 330, 342, 344, 373], "ζ = 3/8*": [34, 37, 39, 59, 65, 81, 84, 101, 165, 173, 197, 210, 236, 238, 272, 280, 286, 287, 322, 325, 334, 341, 344, 357], "ζ = 1/2": [32, 34, 36, 57, 67, 78, 84, 85, 171, 174, 204, 211, 229, 234, 270, 279, 288, 289, 324, 335, 337, 340, 342, 343]}, "(0, 0, ζ)": {"ζ = 0": [0, 0, 0, 47, 59, 59, 88, 88, 143, 196, 218, 218, 240, 240, 268, 273, 284, 288, 323, 323, 332, 343, 343, 383], "ζ = 1/4*": [16, 16, 29, 48, 60, 60, 87, 87, 140, 194, 218, 218, 240, 240, 267, 274, 283, 289, 324, 324, 331, 343, 343, 383], "ζ = 1/2*": [27, 27, 40, 61, 63, 63, 86, 86, 134, 187, 218, 218, 240, 240, 264, 279, 283, 289, 326, 326, 329, 342, 342, 383], "ζ = 3/4*": [32, 32, 38, 65, 65, 81, 88, 88, 127, 179, 218, 218, 240, 240, 261, 284, 285, 288, 326, 328, 328, 342, 342, 384], "ζ = 1": [33, 33, 36, 65, 65, 89, 90, 90, 125, 175, 218, 218, 240, 240, 259, 286, 286, 287, 325, 329, 329, 342, 342, 384]}}, "density_of_states": {"bin_width_cm-1": 20, "percent_of_modes": [0, 8, 6, 10, 3, 2, 4, 1, 4, 5, 5, 3, 6, 7, 8, 2, 11, 9, 3, 0]}, "mean_frequency_cm-1": 204, "mean_frequency_by_element_cm-1": {"Mg": 256, "Hg": 57, "Cd": 99, "S": 241}, "debye_temperature_of_the_mean_frequency_K": 391, "widest_gap_cm-1": 24, "branch_groups": [{"branches": 12, "range_cm-1": [0, 220], "kinetic_energy_percent": {"S": 33, "Hg": 24, "Cd": 22, "Mg": 20}}, {"branches": 6, "range_cm-1": [229, 289], "kinetic_energy_percent": {"S": 90}}, {"branches": 6, "range_cm-1": [313, 385], "kinetic_energy_percent": {"Mg": 56, "S": 44}}], "zero_point_energy_meV_per_atom": 37.9, "vibrational_free_energy_meV_per_atom": {"50 K": 37, "100 K": 32, "200 K": 13, "298 K": -16, "600 K": -146, "1000 K": -377}, "vibrational_entropy_J_per_K_mol_atoms": {"50 K": 5.3, "100 K": 12.1, "200 K": 23.9, "298 K": 32.5, "600 K": 49.0, "1000 K": 61.6}, "isochoric_heat_capacity_J_per_K_mol_atoms": {"50 K": 7.0, "100 K": 13.3, "200 K": 20.2, "298 K": 22.6, "600 K": 24.3, "1000 K": 24.7}, "isochoric_specific_heat_at_298_K_J_per_g_K": 0.369, "mean_on_site_force_constant_N_per_m": {"Mg": 109, "Hg": 70, "Cd": 97, "S": 123}, "rms_displacement_along_one_axis_at_298_K_Å": {"Mg": 0.119, "Hg": 0.15, "Cd": 0.129, "S": 0.113}, "rms_displacement_along_one_axis_at_0_K_Å": {"Mg": 0.06, "Hg": 0.045, "Cd": 0.046, "S": 0.054}, "rms_displacement_by_axis_at_298_K_Å": {"Mg": {"c": 0.119, "perpendicular to c": 0.118}, "Hg": {"c": 0.151, "perpendicular to c": 0.149}, "Cd": {"c": 0.129, "perpendicular to c": 0.128}, "S": {"c": 0.113, "perpendicular to c": 0.113}}}, "structure": {"cell": {"a": 5.799, "c": 11.475}, "sites": [["Mg", "4d", 0, 0.5, 0.25], ["Hg", "2a", 0, 0, 0], ["Cd", "2b", 0, 0, 0.5], ["S", "8i", 0.2479, 0.2479, 0.3673]], "relaxed_in": "r²SCAN", "starting_structure": "a calculated one from the Alexandria database"}, "ground_state": {"method": "r²SCAN", "program": "dft", "energy_above_hull_meV_per_atom": 27, "magnetic_order": "none"}, "notes_on_the_results": {"notes": ["The zone's boundary is listed only where a wave doubles the cell. The softest mode there has 70% of its kinetic energy on Hg and 21% on Cd, and moves the atoms mostly perpendicular to c. Hg moves furthest."]}, "run_times": {"this_property": ["r²SCAN single point, 11 runs (8 atoms, 128 k-points): 13 to 29 s each on 4 vCPUs (AMD EPYC), summing to 4.0 min.", "r²SCAN single point, 24 runs (16 atoms, 64 k-points): 12 to 20 s each on 16 vCPUs (AMD EPYC), summing to 6.1 min.", "r²SCAN DFPT permittivity and Born charges with their ground state (8 atoms, 75 k-points, further k-points of its own for the field's response): 40 s on 4 vCPUs (AMD EPYC).", "phonopy, phonon spectrum and thermal properties from given force constants (8 atoms): 2 s on 4 vCPUs (AMD EPYC).", "phonopy, phonon density of states from given force constants (8 atoms): 2 s on 4 vCPUs (AMD EPYC).", "phonopy, phonon dispersion from given force constants (8 atoms): 2 s on 4 vCPUs (AMD EPYC).", "Together these used 2.0 vCPU-hours."]}}